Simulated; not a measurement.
{"formula": "CaMgBiI", "space_group": "R-3m", "property": "effective masses", "method": {"name": "r²SCAN+rVV10 without spin–orbit coupling or phonons, as the bare bands' conductivity masses, averaged over each edge's carriers at 300 K", "program": "The DFT code and BoltzTraP2 26.3.1", "known_error": "Without spin–orbit coupling, masses in compounds of Tl, Pb, Bi, Po or At can be far off, and in our tests on two lead chalcogenides were about four times the measured ones or more."}, "notes": ["A carrier's mass is the harmonic mean over directions.", "The distance to the next band is the least at one k-point, among the states within 0.1 eV of the edge.", "Spin–orbit coupling on its heavy atoms can change the masses markedly.", "Spin–orbit coupling splits a degenerate valence top, and can make the holes' density-of-states mass lighter.", "Values are capped at 50 mₑ. A heavier mass is only rough, and the interpolation's noise can make it far too light.", "Coordinates of k are in the reciprocal axes of the conventional cell.", "The remaining notes are on the crystal's structure and ground state.", "Without spin–orbit coupling, the gap in r²SCAN+rVV10 of a compound of Pb, Bi or Po can be far wider than the real one, as it is in PbTe and Bi₂Te₃.", "With spin–orbit coupling a gap in r²SCAN+rVV10 is usually too narrow, so it needn't be nearer the real one than the gap without."], "structure": {"cell": {"a": 4.671, "c": 43.374}, "sites": [["Ca", "6c", 0, 0, 0.0895], ["Mg", "6c", 0, 0, 0.3109], ["Bi", "6c", 0, 0, 0.3793], ["I", "6c", 0, 0, 0.2056]], "relaxed_in": "r²SCAN+rVV10", "starting_structure": "a calculated one from the Alexandria database"}, "values": {"electron_mass_mₑ": 0.39, "electron_masses_by_direction_mₑ": {"in the ab plane": 0.27, "along c": 2.4}, "electron_density_of_states_mass_mₑ": 1.4, "effective_density_of_conduction_states_at_300_K_per_cm3": 4.3e+19, "conduction_bottom_at": "zone-boundary point k = (0, 0.5, 1)", "distance_to_the_next_conduction_band_eV": 0.33, "hole_mass_mₑ": 0.82, "hole_masses_by_direction_mₑ": {"in the ab plane": 0.55, "along c": "over 50"}, "hole_density_of_states_mass_mₑ": 1.9, "effective_density_of_valence_states_at_300_K_per_cm3": 6.6e+19, "valence_top_at": "Γ", "distance_to_the_next_valence_band_eV": 0.0}, "ground_state": {"method": "r²SCAN+rVV10", "program": "dft", "energy_above_hull_meV_per_atom": 13, "magnetic_order": "none"}, "notes_on_the_results": {"notes": ["Holes, whose edge lies at Γ: 0.55 mₑ in the ab plane and 51 along c, with a harmonic mean of 0.82. Their density-of-states mass, with all bands and valleys, is 1.90 mₑ. Two bands meet at the edge, to within 5 meV."]}, "run_times": {"this_property": ["r²SCAN+rVV10 single point with band energies (8 atoms, 49 k-points, bands at 24 k-points): 8 s on 4 vCPUs (AMD EPYC).", "r²SCAN+rVV10 single point with band energies, 5 runs (8 atoms, 49 k-points): from 6 s (bands at 251 k-points) to 20 s (bands at 320 k-points) on 16 vCPUs, summing to 60 s.", "BoltzTraP2, band interpolation and Boltzmann transport (8 atoms, 7 bands, 618 irreducible k-points): 19 s on 4 vCPUs (AMD EPYC).", "Together these used 18 vCPU-minutes."]}}